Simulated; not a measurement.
{"formula": "BaSrFe4O8", "space_group": "P-31m", "property": "vacancy", "of": {"defect": "Fe vacancy", "charge": 0}, "method": {"name": "r²SCAN+U (U = 2.5 eV on Fe) supercell, relaxed in a fixed cell", "program": "dft", "known_error": ""}, "notes": ["It is in an antiferromagnetic supercell of 112 atoms that repeats every 10.9 Å.", "With a U, the energy of elemental Fe has a shift that is fitted to measured formation enthalpies.", "In the compound the chemical potential of Fe is at most its element's, and wherever it is lower, the vacancy costs less by as much.", "Only the neutral defect was calculated, though in a crystal with a gap a charged one may cost less.", "The remaining notes are on the crystal's structure and ground state.", "In our tests on oxides, the gap in r²SCAN with a U missed measured ones by 0.5 eV on average, and was about as often too wide as too narrow.", "r²SCAN+U can choose the wrong magnetic order, or give one to a crystal that really has none."], "caution": "The crystal's structure or ground state is in some doubt; see the notes after the results.", "values": {"formation_energy_with_its_atom_put_in_its_element_eV": 7.48, "element_as": "Fe's fitted energy", "change_of_net_moment_muB": 2.0}, "structure": {"cell": {"a": 5.457, "c": 8.084}, "sites": [["Ba", "1a", 0, 0, 0], ["Sr", "1b", 0, 0, 0.5], ["Fe", "4h", "1/3", "2/3", 0.2283], ["O", "2c", "1/3", "2/3", 0], ["O", "6k", 0.3389, 0, 0.2902]], "relaxed_in": "r²SCAN+U (U = 2.5 eV on Fe)", "starting_structure": "a measured one from the Crystallography Open Database"}, "ground_state": {"method": "r²SCAN+U", "program": "dft", "energy_above_hull_meV_per_atom": 0, "magnetic_order": "antiferromagnetic"}, "notes_on_the_results": {"notes": ["Relaxing moves the nearest atoms: 4 O by 0.20 to 0.38 Å outwards. The distances that shorten by 0.4 Å or more, to under 3.6 Å, are 1 Ba–O from 2.99 to 2.56 Å and 2 Fe–O from 3.69 to 3.20 Å.", "The crystal's gap in r²SCAN+U is 3.66 eV, and the vacancy leaves 2.0 electrons in it, about 0.5 eV above the valence band, and 3.0 empty states in it, about 1.2 eV above the valence band, and 6.0 empty states in it, about 3.2 eV above the valence band. Further empty levels lie down to about 0.2 eV under the conduction band, and further filled levels lie up to about 0.2 eV above the valence band.", "If Fe's charge in the crystal is +3, as was assumed, its vacancy leaves three holes. A U can hold them on single atoms, so relaxations were started with them on chosen atoms, and with none chosen. In the lowest, they go partly to 2 Fe at 3.2 Å and 1 Fe at 3.7 Å from the empty site. The moment within those atoms' spheres is 3.0 μB, against 3.6 in the crystal. Of the four starts, two ended in that state. The start on 3 Fe at 3.2 Å ended with them on no single atom with a U, 0.09 eV higher. The start with none chosen ended with them on no single atom with a U, 0.09 eV higher. No start put a lone hole on a single anion. Other placements may be lower.", "A learned potential (PET-OMat) gave DFT its first guess. It also pushed the atoms around this vacancy to look for other minima, and the lowest that it reached in that way led DFT to the same energy as another starting structure. Four further starting structures for DFT had a new bond between two of the vacancy's anions, or one anion moved into the empty site. Those gave no clearly lower form. Also relaxed: the same site from a starting structure with bonded anions, 0.28 eV higher (its largest move is O's 1.16 Å, its shortest new contact is O–O at 1.46 Å and its highest filled level lies about 0.7 eV above the valence band); the same site from a starting structure with an anion in the empty site, 0.65 eV higher (its largest move is O's 1.84 Å, its shortest new contact is O–O at 1.31 Å and its highest filled level lies about 0.8 eV above the valence band); the same site from a starting structure with bonded anions, 0.69 eV higher (its largest move is O's 1.55 Å, its shortest new contact is O–O at 1.48 Å and its highest filled level lies about 0.7 eV above the valence band).", "The remaining notes are on the crystal's structure and ground state.", "Learned potentials relaxed some other structures of this formula and put them higher, and DFT didn't calculate them, so one may still be lower."]}, "run_times": {"this_property": ["The learned potential PET-OMat, relaxations of a supercell with a vacancy (111 atoms, 1 defect position): 3.2 min on 16 vCPUs (AMD EPYC).", "r²SCAN+U relaxation in a fixed cell, 21 runs (3 k-points, spin-polarised): from 2.0 min (112 atoms, 5 steps) to 9.7 min (111 atoms, 26 steps) on 16 vCPUs (Intel Xeon), summing to 1.8 h.", "r²SCAN+U single point, 2 runs (14 atoms, spin-polarised): 11 s (96 k-points) and 27 s (24 k-points) on 4 vCPUs.", "r²SCAN+U single point (111 atoms, 12 k-points, spin-polarised): 3.0 min on 16 vCPUs (Intel Xeon).", "Together these used 30 vCPU-hours.", "Its runs, timed or not, include those on the perfect crystal, but not any shared ones behind its element's energy."]}}